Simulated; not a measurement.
{"step": "SiF3I* → SiF2I* + F*", "face": "C49-TiSi₂(021)", "about": "Part of a network of reactions for the thermal atomic layer deposition of TiSi2 on itself. The slab was cut from the crystal at rev-vdW-DF2's lattice (a = 3.537, b = 13.585, c = 3.572 Å), and is 8.6 Å thick, with its lowest 56% of atoms held and Si outermost. In rev-vdW-DF2 it had the lowest surface energy, by only 0.1%, of 34 endings of 9 low-index faces that aren't polar, each in its smallest cell, at chemical potentials midway between those of the film's equilibria with its two neighbouring solids. In rev-vdW-DF2's tests of this slab with Cl, CO and an adatom, a finer k-mesh than the energies' moved an energy of adsorption by up to 0.010 eV (0.7%), a wider cell (where the site was the same) by 0.01 eV (0.8%), and more held layers by 0.04 eV (3.3%), where the percentages are of those energies' mean size. By rev-vdW-DF2's static energies this ending would take up more Si even at the film's Si-poor limit, so a lone fragment here binds to a face that would probably be partly covered. The solid TiSi2 of a cycle's reactions is the usual form, against which this one's static energy is -0.015 eV an atom in rev-vdW-DF2. The film is taken to be this form of the crystal, though it may grow in another, or be amorphous.", "method": "Plane-wave PAW DFT in our DFT code. rev-vdW-DF2 made the structures and vibrations, from starts that learned potentials proposed, and r²SCAN+rVV10, optB88-vdW and RPBE are single points on those structures. optB88-vdW is close kin to rev-vdW-DF2, so their agreement shows little, and RPBE has no dispersion, so it binds large fragments too weakly. A star marks what is adsorbed. Each fragment is alone in its cell on a clean face, where a film that grows is crowded and rough. Energies are electronic, with no zero-point energy unless they say so. The slab is Ti30Si60, with its lowest 50 atoms held, in a cell of 1.36 nm² by 27.5 Å, with a dipole correction. Its k-mesh is 2×2 shifted for structures and 3×3 for energies, which are extrapolated from a Gaussian smearing of 0.2 eV. Each energy had a search for lower electronic states. rev-vdW-DF2's also tested for a magnet, and the other methods have spin only where it found one. Wavenumbers are with the slab held still, so by the reduced mass the stretch of a bond to one of its atoms is too low, by up to about half where that atom is much the lighter. Reactants and products are each at their lowest found, and apart, from runs that aren't among those timed here. For a metal complex that any cycle doses, a whole silane, H2, O2, O3 and N2O, that is only among the forms in which it lands from the gas. Free molecules and solids were relaxed in rev-vdW-DF2 too, in cells and meshes of their own, and each method has one cutoff for them and the slab. Atoms count as bonded within 1.22 times the sum of their covalent radii plus 0.1 Å, and hollows of different stacking aren't told apart.", "search": "The learned potential PET-MAD began 36 scans and 80 guesses with the bonds half made, and refined the lowest. Another learned potential climbed from 32 copies of the lowest tops. DFT tried 3 of the lowest paths, and a lower one may exist. Moves between sites and conformers are taken to be faster than the step. One calculator jumped between all these structures, which is the likely cause of any warning on its trajectory's energy.", "known_errors": ["Against 15 barriers of small molecules on Ru, Rh, Ir and NiAl, derived from measurements (three are those of functionals that match molecular beams, one of them RPBE), the mean absolute error was 0.41 eV (46% of the mean size) in rev-vdW-DF2, 0.50 (55%) in r²SCAN+rVV10, 0.35 (39%) in optB88-vdW and 0.16 (18%) in RPBE. On average rev-vdW-DF2 put the 7 from the gas 0.56 eV (77%) too low, the 5 splittings on the surface 0.29 eV (31%) too low and the 3 recombinations 0.28 eV (22%) too high. In rev-vdW-DF2, 29 differences between them of over 0.2 eV (0.87 on average) were 58% off, and 86% had the right sign. So rev-vdW-DF2 missed our pass mark (0.2 eV and 25%, with differences under 50% off and 85% right in sign). RPBE met it. Trends between faces are barely tested. No measured case had a halogen, a precursor or a large ligand, or was on Mo or a silicide.", "A random 162 steps were searched again on PET-MAD alone, about three times as hard and from another seed. In rev-vdW-DF2 its top was over 0.1 eV lower (about 14% of a typical barrier) in 24, and that much higher in 11. Only 10 of the lower ones were converged saddles that lead to the products, and those were at most 0.5 eV lower.", "As a test of the program alone, VASP made r²SCAN+rVV10 single points on the same structures for 1099 steps of smaller fragments without spin. Its barriers differed from our DFT code's by a mean 0.004 eV (0.6% of their mean size), and by at most 0.03."], "outcome": "On the lowest proposed path DFT couldn't converge this step's saddle, so the barrier is only an estimate, which may be too high or too low. The top is no stationary point: DFT relaxed it with its reacting coordinates held where PET-MAD's path was highest, and with springs on any other bond within the adsorbate that was about to part. Its distances from the slab were held too, as a first relaxation slid away from that point or was otherwise unsound. ", "reaction_energy_eV": {"rev-vdW-DF2": -0.56, "r²SCAN+rVV10": -0.63, "optB88-vdW": -0.52, "RPBE": -0.21, "range": "0.42 eV, 88% of their mean size (0.11 eV without RPBE)", "signs": "agree"}, "in_rev-vdW-DF2": {"apart": {"SiF3I*": "no bond to the slab", "F*": "F to 1 Si and 1 Ti", "SiF2I*": "Si to 1 Si"}, "at_the_top": {"bonds_to_the_slab_Å": "none, and the nearest contact is 2.70 Å", "own_bonds_Å": {"F1–Si2": 1.58, "Si2–F3": 1.59, "Si2–F4": 1.63, "Si2–I5": 2.41}, "bader_charge_e": -0.12, "bader_charges_e": {"F1": -0.84, "Si2": 2.96, "F3": -0.88, "F4": -0.88, "I5": -0.49}, "work_function_eV": {"clean": 4.95, "with_it": 4.9}, "largest_move_of_a_slab_atom_Å": 0.04, "wavenumbers_cm-1": "14i 17 23 42 56 90 148 178 222 262 330 438 737 874 925", "structure_Å": "F1 0.00 0.00 4.19; Si2 -0.71 0.20 2.78; F3 -0.13 1.57 2.22; F4 -0.19 -1.08 1.92; I5 -3.09 0.23 3.17"}}, "notes": ["SiF3I* is taken as it lands from the gas, with no full bond from its Si to the slab. A form with one may be much lower, and may be the one in which it lands on another face.", "In RPBE the reactant lies above the free molecule at this structure, so that method's rates here mean little."], "doubts": ["Some of these results are doubtful; see the notes after them."], "notes_on_the_results": {"doubts": ["SiF2I* has a pose 0.14 eV lower in rev-vdW-DF2 that counts as broken, though its Si–I distance is only 3.43 Å, so its energy depends on where a bond is taken to end."]}, "run_times": ["a search for a fragment's poses with the learned potential PET-MAD (95 atoms): 518 s on 16 vCPUs (AMD EPYC).", "a search for a step's saddles with the learned potential PET-MAD (95 atoms): 3,425 s on 16 vCPUs (AMD EPYC).", "rev-vdW-DF2 search for a saddle and its ends in our DFT code, with the learned potential PET-MAD choosing the steps (95 atoms): 4,422 s on 16 vCPUs (Intel Xeon).", "rev-vdW-DF2 relaxation of a slab in our DFT code (90 atoms): 52 s on 16 vCPUs (Intel Xeon).", "rev-vdW-DF2 single point on a slab in our DFT code, with a search for lower electronic states, 3 runs (90 to 95 atoms): 22 to 1,118 s each on 16 vCPUs (AMD EPYC, Intel Xeon).", "r²SCAN+rVV10 single point on a slab in our DFT code, with a search for lower electronic states, 2 runs (90 to 95 atoms): 124 to 233 s each on 16 vCPUs (AMD EPYC).", "optB88-vdW single point on a slab in our DFT code, with a search for lower electronic states, 2 runs (90 to 95 atoms): 66 to 68 s each on 16 vCPUs (AMD EPYC, Intel Xeon).", "RPBE single point on a slab in our DFT code, with a search for lower electronic states, 2 runs (90 to 95 atoms): 38 to 181 s each on 16 vCPUs (AMD EPYC, Intel Xeon).", "searches for saddles and their ends with a learned potential, and not DFT (95 atoms): 19 s on one shared H100.", "rev-vdW-DF2 relaxation of a held top in our DFT code, with the learned potential PET-MAD choosing the steps (95 atoms): 73 s on 16 vCPUs (Intel Xeon).", "rev-vdW-DF2 force constants of an adsorbate by finite differences in our DFT code (95 atoms): 476 s on 16 vCPUs (AMD EPYC)."]}